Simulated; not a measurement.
{"title": "Ni dissolved in RhAl", "series": ["Guests in RhAl, on the Al site", "Guests in RhAl, on the Rh site", "Ni in intermetallic compounds, on a host atom's site"], "method": "Plane-wave PAW DFT in our DFT code, in a neutral periodic cell of the ideal crystal, of fixed size, at 0 K, with no zero-point energy or spin–orbit coupling. The learned potentials PET-MAD-S 1.6 and PET-OMat-S 1.0 proposed starting structures, and give none of the values. r²SCAN relaxed them with quicker settings: a 2×2×2 k-mesh, a smearing of 0.2 eV, coarser grids, larger cores for a host's late metals, and plane waves that fade out around 390 eV. r²SCAN's energies are single points at those structures, on a 8×8×8 mesh (interpolated from a coarser one) with that cutoff at 510 eV and a search for lower electronic and magnetic states, and are extrapolated from a smearing of 0.1 eV to none. PBEsol, RPBE and optB86b-vdW gave single points on the coarse mesh, with spin only where r²SCAN has moments and with those structures stretched to each one's own lattice, and take r²SCAN's correction for the mesh.", "definitions": "A solution energy is that of putting one guest atom in the crystal, and is positive where that costs energy. The guest comes from face-centred cubic Ni, whose atoms' moments, in μB, are 0.7 in r²SCAN, 0.6 in PBEsol, 0.7 in RPBE and 0.6 in optB86b-vdW. A removed host atom goes to a reservoir at either of two limits. Each is where the host meets that pure element (face-centred cubic Rh; face-centred cubic Al) or, if that comes first, where the other element's vacancies cost nothing. Each method has its own limits, which are named as in r²SCAN. These are outer bounds, which ignore antisites, the host's other compounds and any that the guest would form. A relaxation volume is by how much the defect would swell a free crystal, from the cell's pressure. The strain energy is roughly what that swelling would take off the solution energy, and hasn't been taken off. A route's highest saddle includes the making of any vacancy, and so is its activation energy in equilibrium, along its easiest direction. Routes and sites that aren't listed aren't compared, and may be lower.", "known_errors": "These solution energies haven't been checked against measurements. In compounds, activation energies were on average 51% off the measured ones, and 9 of 10 were too high. That misses our mark for the values. In tests, a final mesh 1.6 times as dense moved 9 solution energies by 0.03 eV on average (0.9% of their size, and 0.06 eV at most). Cells of twice the size moved 15 solution energies by 0.05 eV on average (1.4% of their size, and 0.19 eV at most). VASP in our DFT code's place moved 9 solution energies by 0.01 eV on average (0.3% of their size, and 0.03 eV at most).", "doubts": ["Some of these results are doubtful; see the notes after them."], "host": {"name": "RhAl", "structure": "CsCl type", "space_group": "Pm-3m (221)", "r²SCAN lattice constants, Å": [2.979, 2.979, 2.979], "r²SCAN bulk modulus, GPa": 213, "supercell": "108 sites, at least 12.64 Å from their images", "formation energy, eV per atom": {"r²SCAN": -1.16, "PBEsol": -1.09, "RPBE": -1.06, "optB86b-vdW": -1.07}, "r²SCAN mean Bader charges, e": {"Rh": -2.15, "Al": 2.15}, "r²SCAN chemical potentials, in eV from the pure elements'": {"Rh-rich (where Al vacancies cost nothing)": {"Rh": -0.2, "Al": -2.13}, "Al-rich (where Rh vacancies cost nothing)": {"Rh": -1.99, "Al": -0.34}}}, "sites": {"on the Rh site": {"solution energy, eV": {"against pure Rh": {"r²SCAN": 1.34, "PBEsol": 1.17, "RPBE": 1.16, "optB86b-vdW": 1.15}, "Rh-rich (where Al vacancies cost nothing)": {"r²SCAN": 1.14, "PBEsol": 1.17, "RPBE": 0.92, "optB86b-vdW": 1.03}, "Al-rich (where Rh vacancies cost nothing)": {"r²SCAN": -0.65, "PBEsol": -0.77, "RPBE": -0.67, "optB86b-vdW": -0.7}}, "agreement": "r²SCAN, PBEsol, RPBE and optB86b-vdW put its value against pure Rh from 1.15 to 1.34 eV, a spread of 14% of r²SCAN's value.", "in r²SCAN": {"guest's nearest atoms' distances, Å": {"Al": [2.54, 2.54, 2.54, 2.54, 2.54, 2.54, 2.54, 2.55], "Rh": [2.97, 2.97, 2.98, 2.98, 2.98, 2.98]}, "guest's Bader charge, e": -1.27, "guest's Bader volume, Å³": 16.2, "guest's moment, μB": 0.0, "relaxation volume, Å³": -2.2, "those distances in the perfect crystal, Å": {"Al": [2.58, 2.58, 2.58, 2.58, 2.58, 2.58, 2.58, 2.58], "Rh": [2.98, 2.98, 2.98, 2.98, 2.98, 2.98]}, "guest's distance from the site, Å": 0.0, "largest move of a host atom, Å": 0.04, "strain energy of the fixed cell, eV": 0.0, "atoms around the guest (x y z from it, Å)": "Al -1.47 -1.47 1.47; Al -1.47 -1.47 -1.47; Al -1.47 1.47 -1.47; Al 1.47 -1.47 -1.47; Al -1.47 1.47 1.47; Al 1.47 -1.47 1.47; Al 1.47 1.47 -1.47; Al 1.47 1.47 1.47; Rh 0.00 0.00 -2.97; Rh 0.00 0.00 2.97; Rh -2.98 0.00 0.00; Rh 0.00 -2.98 0.00; Rh 0.00 2.98 0.00; Rh 2.98 0.00 0.00"}}, "on the Al site": {"solution energy, eV": {"against pure Al": {"r²SCAN": 1.84, "PBEsol": 1.7, "RPBE": 1.58, "optB86b-vdW": 1.59}, "Rh-rich (where Al vacancies cost nothing)": {"r²SCAN": -0.29, "PBEsol": -0.47, "RPBE": -0.31, "optB86b-vdW": -0.43}, "Al-rich (where Rh vacancies cost nothing)": {"r²SCAN": 1.5, "PBEsol": 1.47, "RPBE": 1.28, "optB86b-vdW": 1.3}}, "agreement": "r²SCAN, PBEsol, RPBE and optB86b-vdW put its value against pure Al from 1.58 to 1.84 eV, a spread of 14% of r²SCAN's value.", "in r²SCAN": {"guest's nearest atoms' distances, Å": {"Rh": [2.6, 2.6, 2.6, 2.6, 2.6, 2.6, 2.6, 2.6], "Al": [2.93, 2.93, 2.93, 2.93, 2.93, 2.93]}, "guest's Bader charge, e": 0.11, "guest's Bader volume, Å³": 10.8, "guest's moment, μB": 0.72, "relaxation volume, Å³": -2.1, "those distances in the perfect crystal, Å": {"Rh": [2.58, 2.58, 2.58, 2.58, 2.58, 2.58, 2.58, 2.58], "Al": [2.98, 2.98, 2.98, 2.98, 2.98, 2.98]}, "guest's distance from the site, Å": 0.0, "largest move of a host atom, Å": 0.05, "strain energy of the fixed cell, eV": 0.0, "atoms around the guest (x y z from it, Å)": "Rh -1.50 -1.50 1.50; Rh -1.50 -1.50 -1.50; Rh -1.50 1.50 1.50; Rh -1.50 1.50 -1.50; Rh 1.50 -1.50 -1.50; Rh 1.50 1.50 -1.50; Rh 1.50 -1.50 1.50; Rh 1.50 1.50 1.50; Al 0.00 0.00 2.93; Al 0.00 0.00 -2.93; Al -2.93 0.00 0.00; Al 0.00 -2.93 0.00; Al 2.93 0.00 0.00; Al 0.00 2.93 0.00"}}}, "compared": {"Rh-rich (where Al vacancies cost nothing)": {"lowest of these sites": {"r²SCAN": "Al site", "PBEsol": "Al site", "RPBE": "Al site", "optB86b-vdW": "Al site"}, "each route's highest saddle over the guest on its lowest site, eV": {"by Rh vacancies": {"r²SCAN": 6.66, "PBEsol": 6.96, "RPBE": 5.87, "optB86b-vdW": 6.4}, "by Al vacancies": {"r²SCAN": 2.75, "PBEsol": 3.1, "RPBE": 2.73, "optB86b-vdW": 2.89}}, "lowest of these routes": {"r²SCAN": "by Al vacancies", "PBEsol": "by Al vacancies", "RPBE": "by Al vacancies", "optB86b-vdW": "by Al vacancies"}}, "Al-rich (where Rh vacancies cost nothing)": {"lowest of these sites": {"r²SCAN": "Rh site", "PBEsol": "Rh site", "RPBE": "Rh site", "optB86b-vdW": "Rh site"}, "each route's highest saddle over the guest on its lowest site, or in a pair with a vacancy where that lies lower, eV": {"by Rh vacancies": {"r²SCAN": 3.58, "PBEsol": 3.52, "RPBE": 3.17, "optB86b-vdW": 3.33}, "by Al vacancies": {"r²SCAN": 6.81, "PBEsol": 7.4, "RPBE": 6.37, "optB86b-vdW": 6.74}}, "such a pair's depth under the lowest site, with its vacancy paid for and with no clusters, eV": {"on Rh sites": {"r²SCAN": 0.13, "PBEsol": 0.13, "RPBE": 0.11, "optB86b-vdW": 0.12}}, "lowest of these routes": {"r²SCAN": "by Rh vacancies", "PBEsol": "by Rh vacancies", "RPBE": "by Rh vacancies", "optB86b-vdW": "by Rh vacancies"}}}, "notes_on_the_results": {"doubts": ["The route by Rh vacancies has doubts, which its own record lists."]}, "run_times": ["r²SCAN relaxation of the perfect supercell, in our DFT code (108 atoms): 87 s on 16 vCPUs (AMD EPYC).", "r²SCAN single points at the full cutoff, on the fine mesh with a search for lower electronic states, and on the coarse mesh, in our DFT code, 3 runs (108 atoms): 50 to 108 s each on one H100.", "single points in PBEsol, RPBE, optB86b-vdW, in our DFT code, 3 runs (108 atoms): 10 to 28 s each on one H100.", "relaxations of a reference crystal or molecule in each functional, in our DFT code, 8 runs (1 to 2 atoms): 6 to 23 s each on 8 vCPUs (AMD EPYC, Intel Xeon).", "a search for single sites' forms with the learned potential PET-OMat-S 1.0, which only proposes structures, 2 runs (108 atoms): 50 to 63 s each on 4 vCPUs (AMD EPYC).", "r²SCAN relaxations of one site, in our DFT code, 2 runs (108 atoms): 116 to 188 s each on 8 vCPUs (AMD EPYC 9755)."]}